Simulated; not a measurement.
{"material": "amorphous B₀.₇Sr₀.₃O₁.₃₅ on GaN", "family": "amorphous insulators on GaN and silicon carbide", "design": {"channel": "GaN", "host": "B", "guest": "Sr", "share": 0.3, "nitrogen": 0}, "what": "one periodic stack of amorphous B₀.₇Sr₀.₃O₁.₃₅ and GaN(0001), with two interfaces", "formula": "Ga120Sr16B38H18N120O82", "method": "Quenched from the melt with the learned potential PET-MAD, and partly relaxed in r²SCAN with the channel's inner planes held. The barriers use this stack's line-up, HSE06 edges for the channel, and dielectric-dependent PBE0 edges for the vibrating glass. The channel is two mirrored halves, whose backs are capped with hydrogen and face each other across a gap.", "check_against_measurements": {"summary": "Barriers for holes were compared with 18 photoemission values from three groups, mostly of simple oxides on GaN. A change of insulator within one group's values was 0.63 eV off, against 1.03 eV for predicting no change, but among the metal oxides alone it was hardly better than predicting no change. Barriers for electrons failed the same check (1.6 eV off, no better than no change), and oxynitrides, the interface's own dipole and the other properties are unchecked.", "properties": {"barrier for holes": {"bar": "missed, with an error in a change of 0.63 eV, where 0.5 was allowed and predicting no change gives 1.03", "least_change_taken_as_resolved": "0.65 eV"}}, "failed": {"barrier for electrons": "an error in a change of 1.63 eV, against a bar of 0.50 and 1.60 for predicting no change"}}, "known_limit": "Against 12 measured cases on GaN and SiC, ten of this method's conduction edges were within about 0.8 eV, as often high as low. MgO's was about 3 eV too low, and that of an oxide of Al and Ti 1.5 eV too high. So a change in the barrier for electrons between insulators was no better than predicting none.", "caveats": ["By our own rule, a cell is partly crystallised if its cations' strongest Bragg peak is over half a perfect crystal's. Glassy ones have 0.15 to 0.4 of it, and some lie between.", "The hybrid's gaps of these glasses can miss those of real films by about 2 eV either way. Silica's is 9.9 eV against a measured 8.9 (Afanas'ev and Stesmans, 2000), and MgO's barriers on GaN are 2.3 eV for holes and 0.1 for electrons, against a measured 1.2 and 2.8 (Supardan and colleagues, 2019)."], "quench_ps": 13.8, "partly_crystallised": false, "strongest_bragg_peak_of_the_cations": 0.139, "barriers_ev": {"electrons": 3.039, "holes": 1.737}, "r2scan_gap_at_one_k_point_ev": 1.359, "largest_force_left_ev_angstrom": 0.155, "structure_from_learned_potential": {"lattice_angstrom": [[9.567, 5.524, 0.0], [-9.567, 5.524, 0.0], [0.0, 0.0, 51.709]], "sites_fractional": [["Ga", 0.0055, 0.5002, 0.5448], ["Ga", 0.1678, 0.8387, 0.5435], ["Ga", 0.9955, 0.9959, 0.5416], ["Ga", 0.1683, 0.3298, 0.5416], ["Ga", 0.3397, 0.6679, 0.5429], ["Ga", 0.3428, 0.1677, 0.5435], ["Ga", 0.4995, 0.5009, 0.5428], ["Ga", 0.6664, 0.8335, 0.5418], ["Ga", 0.5016, 0.0023, 0.543], ["Ga", 0.6755, 0.3387, 0.5404], ["Ga", 0.8315, 0.6605, 0.5448], ["Ga", 0.8355, 0.1657, 0.541], ["N", 0.1714, 0.6706, 0.5325], ["N", 0.3349, 0.9999, 0.53], ["N", 0.1705, 0.161, 0.531], ["N", 0.3324, 0.4989, 0.5294], ["N", 0.5013, 0.8368, 0.5303], ["N", 0.5043, 0.3366, 0.5303], ["N", 0.6682, 0.6664, 0.531], ["N", 0.8332, 0.9989, 0.5281], ["N", 0.6684, 0.1673, 0.5301], ["N", 0.8441, 0.5047, 0.5297], ["N", 0.996, 0.8282, 0.5311], ["N", 0.0027, 0.334, 0.5304], ["Ga", 0.1671, 0.6671, 0.4935], ["Ga", 0.3334, 0.9999, 0.4925], ["Ga", 0.1674, 0.1655, 0.4927], ["Ga", 0.3333, 0.5001, 0.4922], ["Ga", 0.5001, 0.834, 0.4925], ["Ga", 0.5, 0.3338, 0.4925], ["Ga", 0.6674, 0.6666, 0.4929], ["Ga", 0.8333, 0.9998, 0.4915], ["Ga", 0.6667, 0.1663, 0.4923], ["Ga", 0.8358, 0.5016, 0.4924], ["Ga", 0.9989, 0.8319, 0.493], ["Ga", 0.0003, 0.334, 0.4926], ["N", 0.0, 0.5, 0.48], ["N", 0.1667, 0.8333, 0.48], ["N", 0.0, 0.0, 0.48], ["N", 0.1667, 0.3333, 0.48], ["N", 0.3333, 0.6667, 0.48], ["N", 0.3333, 0.1667, 0.48], ["N", 0.5, 0.5, 0.48], ["N", 0.6667, 0.8333, 0.48], ["N", 0.5, 0.0, 0.48], ["N", 0.6667, 0.3333, 0.48], ["N", 0.8333, 0.6667, 0.48], ["N", 0.8333, 0.1667, 0.48], ["Ga", 0.0, 0.5, 0.4422], ["Ga", 0.1667, 0.8333, 0.4422], ["Ga", 0.0, 0.0, 0.4422], ["Ga", 0.1667, 0.3333, 0.4422], ["Ga", 0.3333, 0.6667, 0.4422], ["Ga", 0.3333, 0.1667, 0.4422], ["Ga", 0.5, 0.5, 0.4422], ["Ga", 0.6667, 0.8333, 0.4422], ["Ga", 0.5, 0.0, 0.4422], ["Ga", 0.6667, 0.3333, 0.4422], ["Ga", 0.8333, 0.6667, 0.4422], ["Ga", 0.8333, 0.1667, 0.4422], ["N", 0.1667, 0.6667, 0.4298], ["N", 0.3333, 1.0, 0.4298], ["N", 0.1667, 0.1667, 0.4298], ["N", 0.3333, 0.5, 0.4298], ["N", 0.5, 0.8333, 0.4298], ["N", 0.5, 0.3333, 0.4298], ["N", 0.6667, 0.6667, 0.4298], ["N", 0.8333, 1.0, 0.4298], ["N", 0.6667, 0.1667, 0.4298], ["N", 0.8333, 0.5, 0.4298], ["N", 0.0, 0.8333, 0.4298], ["N", 1.0, 0.3333, 0.4298], ["Ga", 0.1667, 0.6667, 0.3919], ["Ga", 0.3333, 1.0, 0.3919], ["Ga", 0.1667, 0.1667, 0.3919], ["Ga", 0.3333, 0.5, 0.3919], ["Ga", 0.5, 0.8333, 0.3919], ["Ga", 0.5, 0.3333, 0.3919], ["Ga", 0.6667, 0.6667, 0.3919], ["Ga", 0.8333, 1.0, 0.3919], ["Ga", 0.6667, 0.1667, 0.3919], ["Ga", 0.8333, 0.5, 0.3919], ["Ga", 0.0, 0.8333, 0.3919], ["Ga", 1.0, 0.3333, 0.3919], ["N", 0.0, 0.5, 0.3795], ["N", 0.1667, 0.8333, 0.3795], ["N", 0.0, 0.0, 0.3795], ["N", 0.1667, 0.3333, 0.3795], ["N", 0.3333, 0.6667, 0.3795], ["N", 0.3333, 0.1667, 0.3795], ["N", 0.5, 0.5, 0.3795], ["N", 0.6667, 0.8333, 0.3795], ["N", 0.5, 0.0, 0.3795], ["N", 0.6667, 0.3333, 0.3795], ["N", 0.8333, 0.6667, 0.3795], ["N", 0.8333, 0.1667, 0.3795], ["Ga", 0.0, 0.5, 0.3417], ["Ga", 0.1667, 0.8333, 0.3417], ["Ga", 0.0, 0.0, 0.3417], ["Ga", 0.1667, 0.3333, 0.3417], ["Ga", 0.3333, 0.6667, 0.3417], ["Ga", 0.3333, 0.1667, 0.3417], ["Ga", 0.5, 0.5, 0.3417], ["Ga", 0.6667, 0.8333, 0.3417], ["Ga", 0.5, 0.0, 0.3417], ["Ga", 0.6667, 0.3333, 0.3417], ["Ga", 0.8333, 0.6667, 0.3417], ["Ga", 0.8333, 0.1667, 0.3417], ["N", 0.1667, 0.6667, 0.3293], ["N", 0.3333, 1.0, 0.3293], ["N", 0.1667, 0.1667, 0.3293], ["N", 0.3333, 0.5, 0.3293], ["N", 0.5, 0.8333, 0.3293], ["N", 0.5, 0.3333, 0.3293], ["N", 0.6667, 0.6667, 0.3293], ["N", 0.8333, 1.0, 0.3293], ["N", 0.6667, 0.1667, 0.3293], ["N", 0.8333, 0.5, 0.3293], ["N", 0.0, 0.8333, 0.3293], ["N", 1.0, 0.3333, 0.3293], ["H", 0.3333, 1.0, 0.3096], ["H", 0.1667, 0.1667, 0.3096], ["H", 0.3333, 0.5, 0.3096], ["H", 0.5, 0.8333, 0.3096], ["H", 0.6667, 0.6667, 0.3096], ["H", 0.6667, 0.1667, 0.3096], ["H", 0.8333, 0.5, 0.3096], ["H", 0.0, 0.8333, 0.3096], ["H", 1.0, 0.3333, 0.3096], ["Ga", 0.0025, 0.5028, 0.0021], ["Ga", 0.1671, 0.8335, 0.0007], ["Ga", 0.0008, 0.9971, 0.0011], ["Ga", 0.1603, 0.3283, 0.0006], ["Ga", 0.3266, 0.6616, 0.9998], ["Ga", 0.3357, 0.164, 0.0008], ["Ga", 0.4951, 0.4957, 0.9994], ["Ga", 0.6621, 0.8307, 0.9994], ["Ga", 0.4955, 0.9944, 1.0], ["Ga", 0.6701, 0.33, 0.0002], ["Ga", 0.8357, 0.6699, 0.0002], ["Ga", 0.8351, 0.1696, 0.0012], ["N", 0.1667, 0.6693, 0.0136], ["N", 0.3335, 0.9985, 0.0141], ["N", 0.1679, 0.1646, 0.0123], ["N", 0.3286, 0.4952, 0.0123], ["N", 0.4955, 0.828, 0.012], ["N", 0.5035, 0.3324, 0.0116], ["N", 0.6639, 0.6639, 0.0113], ["N", 0.8316, 0.9995, 0.0115], ["N", 0.6643, 0.1605, 0.0122], ["N", 0.8328, 0.5017, 0.0121], ["N", 0.0009, 0.8322, 0.0134], ["N", 0.9979, 0.3338, 0.0138], ["Ga", 0.1674, 0.6679, 0.0507], ["Ga", 0.3334, 0.9996, 0.0508], ["Ga", 0.1672, 0.1664, 0.0502], ["Ga", 0.3327, 0.4996, 0.05], ["Ga", 0.499, 0.8327, 0.0499], ["Ga", 0.5005, 0.3332, 0.0499], ["Ga", 0.6661, 0.6662, 0.0497], ["Ga", 0.8328, 0.9997, 0.05], ["Ga", 0.6658, 0.1654, 0.0502], ["Ga", 0.8333, 0.5006, 0.0501], ["Ga", 0.0008, 0.8331, 0.0507], ["Ga", 0.0001, 0.3335, 0.051], ["N", 0.0, 0.5, 0.0626], ["N", 0.1667, 0.8333, 0.0626], ["N", 0.0, 0.0, 0.0626], ["N", 0.1667, 0.3333, 0.0626], ["N", 0.3333, 0.6667, 0.0626], ["N", 0.3333, 0.1667, 0.0626], ["N", 0.5, 0.5, 0.0626], ["N", 0.6667, 0.8333, 0.0626], ["N", 0.5, 0.0, 0.0626], ["N", 0.6667, 0.3333, 0.0626], ["N", 0.8333, 0.6667, 0.0626], ["N", 0.8333, 0.1667, 0.0626], ["Ga", 0.0, 0.5, 0.1005], ["Ga", 0.1667, 0.8333, 0.1005], ["Ga", 0.0, 0.0, 0.1005], ["Ga", 0.1667, 0.3333, 0.1005], ["Ga", 0.3333, 0.6667, 0.1005], ["Ga", 0.3333, 0.1667, 0.1005], ["Ga", 0.5, 0.5, 0.1005], ["Ga", 0.6667, 0.8333, 0.1005], ["Ga", 0.5, 0.0, 0.1005], ["Ga", 0.6667, 0.3333, 0.1005], ["Ga", 0.8333, 0.6667, 0.1005], ["Ga", 0.8333, 0.1667, 0.1005], ["N", 0.1667, 0.6667, 0.1128], ["N", 0.3333, 1.0, 0.1128], ["N", 0.1667, 0.1667, 0.1128], ["N", 0.3333, 0.5, 0.1128], ["N", 0.5, 0.8333, 0.1128], ["N", 0.5, 0.3333, 0.1128], ["N", 0.6667, 0.6667, 0.1128], ["N", 0.8333, 1.0, 0.1128], ["N", 0.6667, 0.1667, 0.1128], ["N", 0.8333, 0.5, 0.1128], ["N", 0.0, 0.8333, 0.1128], ["N", 1.0, 0.3333, 0.1128], ["Ga", 0.1667, 0.6667, 0.1507], ["Ga", 0.3333, 1.0, 0.1507], ["Ga", 0.1667, 0.1667, 0.1507], ["Ga", 0.3333, 0.5, 0.1507], ["Ga", 0.5, 0.8333, 0.1507], ["Ga", 0.5, 0.3333, 0.1507], ["Ga", 0.6667, 0.6667, 0.1507], ["Ga", 0.8333, 1.0, 0.1507], ["Ga", 0.6667, 0.1667, 0.1507], ["Ga", 0.8333, 0.5, 0.1507], ["Ga", 0.0, 0.8333, 0.1507], ["Ga", 1.0, 0.3333, 0.1507], ["N", 0.0, 0.5, 0.1631], ["N", 0.1667, 0.8333, 0.1631], ["N", 0.0, 0.0, 0.1631], ["N", 0.1667, 0.3333, 0.1631], ["N", 0.3333, 0.6667, 0.1631], ["N", 0.3333, 0.1667, 0.1631], ["N", 0.5, 0.5, 0.1631], ["N", 0.6667, 0.8333, 0.1631], ["N", 0.5, 0.0, 0.1631], ["N", 0.6667, 0.3333, 0.1631], ["N", 0.8333, 0.6667, 0.1631], ["N", 0.8333, 0.1667, 0.1631], ["Ga", 0.0, 0.5, 0.2009], ["Ga", 0.1667, 0.8333, 0.2009], ["Ga", 0.0, 0.0, 0.2009], ["Ga", 0.1667, 0.3333, 0.2009], ["Ga", 0.3333, 0.6667, 0.2009], ["Ga", 0.3333, 0.1667, 0.2009], ["Ga", 0.5, 0.5, 0.2009], ["Ga", 0.6667, 0.8333, 0.2009], ["Ga", 0.5, 0.0, 0.2009], ["Ga", 0.6667, 0.3333, 0.2009], ["Ga", 0.8333, 0.6667, 0.2009], ["Ga", 0.8333, 0.1667, 0.2009], ["N", 0.1667, 0.6667, 0.2133], ["N", 0.3333, 1.0, 0.2133], ["N", 0.1667, 0.1667, 0.2133], ["N", 0.3333, 0.5, 0.2133], ["N", 0.5, 0.8333, 0.2133], ["N", 0.5, 0.3333, 0.2133], ["N", 0.6667, 0.6667, 0.2133], ["N", 0.8333, 1.0, 0.2133], ["N", 0.6667, 0.1667, 0.2133], ["N", 0.8333, 0.5, 0.2133], ["N", 0.0, 0.8333, 0.2133], ["N", 1.0, 0.3333, 0.2133], ["H", 0.3333, 1.0, 0.233], ["H", 0.1667, 0.1667, 0.233], ["H", 0.3333, 0.5, 0.233], ["H", 0.5, 0.8333, 0.233], ["H", 0.6667, 0.6667, 0.233], ["H", 0.6667, 0.1667, 0.233], ["H", 0.8333, 0.5, 0.233], ["H", 0.0, 0.8333, 0.233], ["H", 1.0, 0.3333, 0.233], ["B", 0.4155, 0.328, 0.9012], ["B", 0.9863, 0.7561, 0.7602], ["O", 0.5412, 0.416, 0.8908], ["O", 0.7462, 0.0398, 0.7768], ["O", 0.6926, 0.8803, 0.5767], ["Sr", 0.3449, 0.7847, 0.9235], ["B", 0.043, 0.8575, 0.8225], ["B", 0.8804, 0.8367, 0.9556], ["O", 0.2668, 0.7367, 0.6979], ["B", 0.7878, 0.2188, 0.9058], ["B", 0.2696, 0.1676, 0.7652], ["O", 0.1897, 0.1204, 0.7449], ["B", 0.8575, 0.9081, 0.6875], ["B", 0.7301, 0.4781, 0.5885], ["O", 0.7077, 0.3628, 0.5752], ["O", 0.1181, 0.9063, 0.6669], ["O", 0.4375, 0.449, 0.9659], ["O", 0.4738, 0.5007, 0.578], ["O", 0.3127, 0.0554, 0.6385], ["Sr", 0.096, 0.3913, 0.8924], ["O", 0.1747, 0.432, 0.7376], ["O", 0.2966, 0.4817, 0.6072], ["B", 0.3741, 0.0932, 0.8909], ["B", 0.8232, 0.9966, 0.5779], ["B", 0.6241, 0.0346, 0.7875], ["O", 0.8855, 0.7791, 0.7601], ["O", 0.0154, 0.4454, 0.681], ["O", 0.4956, 0.0246, 0.5788], ["B", 0.3292, 0.9924, 0.9641], ["O", 0.3866, 0.1708, 0.5791], ["B", 0.6725, 0.9561, 0.9016], ["B", 0.1525, 0.5544, 0.954], ["O", 0.5267, 0.9411, 0.7682], ["Sr", 0.6538, 0.1039, 0.8533], ["Sr", 0.3, 0.8192, 0.7906], ["O", 0.078, 0.1545, 0.829], ["O", 0.2938, 0.618, 0.8761], ["O", 0.1557, 0.8926, 0.5776], ["O", 0.1619, 0.7033, 0.5967], ["B", 0.4729, 0.454, 0.9412], ["O", 0.8472, 0.2685, 0.883], ["B", 0.3473, 0.1944, 0.6446], ["O", 0.3323, 0.1198, 0.9658], ["O", 0.1397, 0.9049, 0.806], ["O", 0.2466, 0.2196, 0.6514], ["O", 0.3983, 0.5384, 0.7347], ["B", 0.773, 0.9499, 0.6442], ["B", 0.9259, 0.4698, 0.6704], ["O", 0.5577, 0.1971, 0.6105], ["O", 0.6947, 0.0804, 0.9124], ["Sr", 0.5313, 0.8552, 0.6139], ["O", 0.9952, 0.2126, 0.9261], ["B", 0.6774, 0.834, 0.9404], ["O", 0.935, 0.9859, 0.7082], ["Sr", 0.1692, 0.1103, 0.6948], ["O", 0.9727, 0.9636, 0.9658], ["B", 0.1756, 0.3561, 0.5999], ["O", 0.8713, 0.9853, 0.6648], ["O", 0.7707, 0.6054, 0.8979], ["Sr", 0.8454, 0.2688, 0.6128], ["O", 0.7016, 0.9374, 0.8777], ["O", 0.3683, 0.3674, 0.9232], ["O", 0.1758, 0.3012, 0.5761], ["O", 0.7114, 0.8189, 0.634], ["O", 0.806, 0.3132, 0.9261], ["B", 0.149, 0.1715, 0.8096], ["O", 0.3257, 0.7575, 0.8356], ["O", 0.7814, 0.7663, 0.6881], ["O", 0.9464, 0.808, 0.8389], ["O", 0.0274, 0.5136, 0.967], ["B", 0.3099, 0.6879, 0.8556], ["O", 0.2951, 0.6241, 0.769], ["O", 0.4833, 0.3054, 0.6408], ["O", 0.6701, 0.8609, 0.743], ["B", 0.07, 0.5601, 0.6019], ["O", 0.4505, 0.9857, 0.9648], ["Sr", 0.854, 0.8298, 0.8791], ["O", 0.0137, 0.4746, 0.5801], ["Sr", 0.9238, 0.5857, 0.9295], ["O", 0.8228, 0.4937, 0.7337], ["B", 0.1818, 0.9355, 0.6447], ["O", 0.8302, 0.4927, 0.6639], ["B", 0.2957, 0.5446, 0.7511], ["B", 0.5279, 0.2769, 0.7569], ["B", 0.3913, 0.5496, 0.5865], ["B", 0.1441, 0.8151, 0.5987], ["O", 0.0605, 0.929, 0.9044], ["B", 0.3191, 0.7364, 0.6763], ["B", 0.6436, 0.9341, 0.7591], ["O", 0.1442, 0.5364, 0.9283], ["Sr", 0.9318, 0.0197, 0.7521], ["Sr", 0.8401, 0.7063, 0.6459], ["O", 0.8366, 0.1279, 0.5761], ["O", 0.2835, 0.6297, 0.9652], ["O", 0.6778, 0.45, 0.6144], ["O", 0.7431, 0.0474, 0.635], ["O", 0.329, 0.1952, 0.8932], ["O", 0.2984, 0.9807, 0.9081], ["O", 0.6056, 0.5328, 0.9317], ["B", 0.6429, 0.5232, 0.9061], ["O", 0.2012, 0.869, 0.965], ["O", 0.6511, 0.2716, 0.7573], ["B", 0.4787, 0.1311, 0.5885], ["O", 0.6029, 0.8417, 0.9193], ["Sr", 0.1439, 0.0957, 0.6036], ["O", 0.941, 0.9823, 0.5768], ["O", 0.8021, 0.8397, 0.9345], ["O", 0.2654, 0.3722, 0.6986], ["O", 0.0803, 0.2782, 0.6176], ["B", 0.2792, 0.4358, 0.7204], ["B", 0.1499, 0.8797, 0.9047], ["O", 0.3651, 0.7217, 0.6548], ["O", 0.4046, 0.1912, 0.7682], ["Sr", 0.066, 0.5709, 0.7241], ["Sr", 0.1624, 0.1212, 0.9343], ["O", 0.7132, 0.3262, 0.9657], ["O", 0.1204, 0.7471, 0.9051], ["O", 0.5943, 0.0697, 0.8093], ["O", 0.0883, 0.7354, 0.7593], ["O", 0.8563, 0.2144, 0.9634], ["O", 0.2196, 0.2007, 0.7884], ["O", 0.8024, 0.6127, 0.5802], ["O", 0.1093, 0.8538, 0.6224], ["O", 0.3912, 0.6659, 0.5772], ["Sr", 0.2025, 0.4346, 0.654], ["B", 0.9887, 0.235, 0.951], ["Sr", 0.6686, 0.6546, 0.7272], ["B", 0.7846, 0.2808, 0.9521], ["O", 0.0373, 0.5078, 0.6256], ["B", 0.5717, 0.3179, 0.6215], ["O", 0.8591, 0.7111, 0.9647], ["O", 0.5711, 0.3996, 0.7424], ["B", 0.7045, 0.3988, 0.7428], ["O", 0.4756, 0.1055, 0.8766], ["O", 0.0977, 0.2686, 0.9673], ["O", 0.6286, 0.8222, 0.9646]]}, "structure_after_r2scan": {"lattice_angstrom": [[9.567, 5.524, 0.0], [-9.567, 5.524, 0.0], [0.0, 0.0, 51.709]], "sites_fractional": [["Ga", 0.0032, 0.5001, 0.5446], ["Ga", 0.1655, 0.8391, 0.5434], ["Ga", 0.9926, 0.9949, 0.5417], ["Ga", 0.1661, 0.3297, 0.5414], ["Ga", 0.3377, 0.6679, 0.5425], ["Ga", 0.3406, 0.1674, 0.5434], ["Ga", 0.4968, 0.5005, 0.5428], ["Ga", 0.6643, 0.8335, 0.5418], ["Ga", 0.4996, 0.0022, 0.5428], ["Ga", 0.6731, 0.3382, 0.5404], ["Ga", 0.8285, 0.6594, 0.5445], ["Ga", 0.8338, 0.1662, 0.5409], ["N", 0.1695, 0.6711, 0.5323], ["N", 0.3332, 0.9998, 0.5299], ["N", 0.1681, 0.1604, 0.531], ["N", 0.3305, 0.4987, 0.5293], ["N", 0.4998, 0.8369, 0.5301], ["N", 0.5023, 0.3366, 0.5303], ["N", 0.6658, 0.6663, 0.531], ["N", 0.8313, 0.999, 0.528], ["N", 0.6667, 0.1673, 0.53], ["N", 0.8416, 0.5041, 0.5295], ["N", 0.9933, 0.8276, 0.531], ["N", 0.0009, 0.3341, 0.5302], ["Ga", 0.1668, 0.6672, 0.4935], ["Ga", 0.3332, 0.9999, 0.4925], ["Ga", 0.1672, 0.1653, 0.4928], ["Ga", 0.3332, 0.5, 0.4922], ["Ga", 0.5001, 0.8342, 0.4925], ["Ga", 0.4998, 0.3339, 0.4926], ["Ga", 0.6671, 0.6666, 0.493], ["Ga", 0.8331, 0.9998, 0.4915], ["Ga", 0.6664, 0.1662, 0.4923], ["Ga", 0.8356, 0.5016, 0.4924], ["Ga", 0.9984, 0.8318, 0.493], ["Ga", 0.0001, 0.334, 0.4925], ["N", 0.0, 0.5, 0.48], ["N", 0.1667, 0.8333, 0.48], ["N", 0.0, 0.0, 0.48], ["N", 0.1667, 0.3333, 0.48], ["N", 0.3333, 0.6667, 0.48], ["N", 0.3333, 0.1667, 0.48], ["N", 0.5, 0.5, 0.48], ["N", 0.6667, 0.8333, 0.48], ["N", 0.5, 0.0, 0.48], ["N", 0.6667, 0.3333, 0.48], ["N", 0.8333, 0.6667, 0.48], ["N", 0.8333, 0.1667, 0.48], ["Ga", 0.0, 0.5, 0.4422], ["Ga", 0.1667, 0.8333, 0.4422], ["Ga", 0.0, 0.0, 0.4422], ["Ga", 0.1667, 0.3333, 0.4422], ["Ga", 0.3333, 0.6667, 0.4422], ["Ga", 0.3333, 0.1667, 0.4422], ["Ga", 0.5, 0.5, 0.4422], ["Ga", 0.6667, 0.8333, 0.4422], ["Ga", 0.5, 0.0, 0.4422], ["Ga", 0.6667, 0.3333, 0.4422], ["Ga", 0.8333, 0.6667, 0.4422], ["Ga", 0.8333, 0.1667, 0.4422], ["N", 0.1667, 0.6667, 0.4298], ["N", 0.3333, 1.0, 0.4298], ["N", 0.1667, 0.1667, 0.4298], ["N", 0.3333, 0.5, 0.4298], ["N", 0.5, 0.8333, 0.4298], ["N", 0.5, 0.3333, 0.4298], ["N", 0.6667, 0.6667, 0.4298], ["N", 0.8333, 1.0, 0.4298], ["N", 0.6667, 0.1667, 0.4298], ["N", 0.8333, 0.5, 0.4298], ["N", 0.0, 0.8333, 0.4298], ["N", 1.0, 0.3333, 0.4298], ["Ga", 0.1667, 0.6667, 0.3919], ["Ga", 0.3333, 1.0, 0.3919], ["Ga", 0.1667, 0.1667, 0.3919], ["Ga", 0.3333, 0.5, 0.3919], ["Ga", 0.5, 0.8333, 0.3919], ["Ga", 0.5, 0.3333, 0.3919], ["Ga", 0.6667, 0.6667, 0.3919], ["Ga", 0.8333, 1.0, 0.3919], ["Ga", 0.6667, 0.1667, 0.3919], ["Ga", 0.8333, 0.5, 0.3919], ["Ga", 0.0, 0.8333, 0.3919], ["Ga", 1.0, 0.3333, 0.3919], ["N", 0.0, 0.5, 0.3795], ["N", 0.1667, 0.8333, 0.3795], ["N", 0.0, 0.0, 0.3795], ["N", 0.1667, 0.3333, 0.3795], ["N", 0.3333, 0.6667, 0.3795], ["N", 0.3333, 0.1667, 0.3795], ["N", 0.5, 0.5, 0.3795], ["N", 0.6667, 0.8333, 0.3795], ["N", 0.5, 0.0, 0.3795], ["N", 0.6667, 0.3333, 0.3795], ["N", 0.8333, 0.6667, 0.3795], ["N", 0.8333, 0.1667, 0.3795], ["Ga", 0.0, 0.5, 0.3417], ["Ga", 0.1667, 0.8333, 0.3417], ["Ga", 0.0, 0.0, 0.3417], ["Ga", 0.1667, 0.3333, 0.3417], ["Ga", 0.3333, 0.6667, 0.3417], ["Ga", 0.3333, 0.1667, 0.3417], ["Ga", 0.5, 0.5, 0.3417], ["Ga", 0.6667, 0.8333, 0.3417], ["Ga", 0.5, 0.0, 0.3417], ["Ga", 0.6667, 0.3333, 0.3417], ["Ga", 0.8333, 0.6667, 0.3417], ["Ga", 0.8333, 0.1667, 0.3417], ["N", 0.1667, 0.6667, 0.3293], ["N", 0.3333, 1.0, 0.3293], ["N", 0.1667, 0.1667, 0.3293], ["N", 0.3333, 0.5, 0.3293], ["N", 0.5, 0.8333, 0.3293], ["N", 0.5, 0.3333, 0.3293], ["N", 0.6667, 0.6667, 0.3293], ["N", 0.8333, 1.0, 0.3293], ["N", 0.6667, 0.1667, 0.3293], ["N", 0.8333, 0.5, 0.3293], ["N", 0.0, 0.8333, 0.3293], ["N", 1.0, 0.3333, 0.3293], ["H", 0.3333, 1.0, 0.3096], ["H", 0.1667, 0.1667, 0.3096], ["H", 0.3333, 0.5, 0.3096], ["H", 0.5, 0.8333, 0.3096], ["H", 0.6667, 0.6667, 0.3096], ["H", 0.6667, 0.1667, 0.3096], ["H", 0.8333, 0.5, 0.3096], ["H", 0.0, 0.8333, 0.3096], ["H", 1.0, 0.3333, 0.3096], ["Ga", 0.0039, 0.5046, 0.0016], ["Ga", 0.1682, 0.8351, 0.0006], ["Ga", 0.0012, 0.9982, 0.0008], ["Ga", 0.1614, 0.3296, 0.0005], ["Ga", 0.3279, 0.6635, 0.9995], ["Ga", 0.3362, 0.1652, 0.0008], ["Ga", 0.4969, 0.4973, 0.9991], ["Ga", 0.663, 0.8325, 0.9992], ["Ga", 0.4963, 0.9958, 0.9997], ["Ga", 0.6711, 0.3316, 0.0001], ["Ga", 0.8366, 0.6716, 1.0], ["Ga", 0.8363, 0.1712, 0.0009], ["N", 0.168, 0.6707, 0.0135], ["N", 0.3346, 1.0, 0.0141], ["N", 0.1683, 0.1656, 0.0122], ["N", 0.3302, 0.4967, 0.012], ["N", 0.4965, 0.8296, 0.0118], ["N", 0.5043, 0.3337, 0.0115], ["N", 0.665, 0.6658, 0.0112], ["N", 0.8326, 0.0011, 0.0115], ["N", 0.6655, 0.1618, 0.0121], ["N", 0.8343, 0.5035, 0.0119], ["N", 0.002, 0.8338, 0.0133], ["N", 0.999, 0.3355, 0.0136], ["Ga", 0.1675, 0.668, 0.0506], ["Ga", 0.3334, 0.9997, 0.0508], ["Ga", 0.1672, 0.1665, 0.0502], ["Ga", 0.3328, 0.4998, 0.0498], ["Ga", 0.499, 0.8328, 0.0498], ["Ga", 0.5006, 0.3335, 0.0498], ["Ga", 0.6662, 0.6664, 0.0496], ["Ga", 0.8329, 1.0, 0.0499], ["Ga", 0.6659, 0.1653, 0.0501], ["Ga", 0.8336, 0.501, 0.05], ["Ga", 0.0009, 0.8332, 0.0506], ["Ga", 0.0001, 0.3338, 0.0508], ["N", 0.0, 0.5, 0.0626], ["N", 0.1667, 0.8333, 0.0626], ["N", 0.0, 0.0, 0.0626], ["N", 0.1667, 0.3333, 0.0626], ["N", 0.3333, 0.6667, 0.0626], ["N", 0.3333, 0.1667, 0.0626], ["N", 0.5, 0.5, 0.0626], ["N", 0.6667, 0.8333, 0.0626], ["N", 0.5, 0.0, 0.0626], ["N", 0.6667, 0.3333, 0.0626], ["N", 0.8333, 0.6667, 0.0626], ["N", 0.8333, 0.1667, 0.0626], ["Ga", 0.0, 0.5, 0.1005], ["Ga", 0.1667, 0.8333, 0.1005], ["Ga", 0.0, 0.0, 0.1005], ["Ga", 0.1667, 0.3333, 0.1005], ["Ga", 0.3333, 0.6667, 0.1005], ["Ga", 0.3333, 0.1667, 0.1005], ["Ga", 0.5, 0.5, 0.1005], ["Ga", 0.6667, 0.8333, 0.1005], ["Ga", 0.5, 0.0, 0.1005], ["Ga", 0.6667, 0.3333, 0.1005], ["Ga", 0.8333, 0.6667, 0.1005], ["Ga", 0.8333, 0.1667, 0.1005], ["N", 0.1667, 0.6667, 0.1128], ["N", 0.3333, 1.0, 0.1128], ["N", 0.1667, 0.1667, 0.1128], ["N", 0.3333, 0.5, 0.1128], ["N", 0.5, 0.8333, 0.1128], ["N", 0.5, 0.3333, 0.1128], ["N", 0.6667, 0.6667, 0.1128], ["N", 0.8333, 1.0, 0.1128], ["N", 0.6667, 0.1667, 0.1128], ["N", 0.8333, 0.5, 0.1128], ["N", 0.0, 0.8333, 0.1128], ["N", 1.0, 0.3333, 0.1128], ["Ga", 0.1667, 0.6667, 0.1507], ["Ga", 0.3333, 1.0, 0.1507], ["Ga", 0.1667, 0.1667, 0.1507], ["Ga", 0.3333, 0.5, 0.1507], ["Ga", 0.5, 0.8333, 0.1507], ["Ga", 0.5, 0.3333, 0.1507], ["Ga", 0.6667, 0.6667, 0.1507], ["Ga", 0.8333, 1.0, 0.1507], ["Ga", 0.6667, 0.1667, 0.1507], ["Ga", 0.8333, 0.5, 0.1507], ["Ga", 0.0, 0.8333, 0.1507], ["Ga", 1.0, 0.3333, 0.1507], ["N", 0.0, 0.5, 0.1631], ["N", 0.1667, 0.8333, 0.1631], ["N", 0.0, 0.0, 0.1631], ["N", 0.1667, 0.3333, 0.1631], ["N", 0.3333, 0.6667, 0.1631], ["N", 0.3333, 0.1667, 0.1631], ["N", 0.5, 0.5, 0.1631], ["N", 0.6667, 0.8333, 0.1631], ["N", 0.5, 0.0, 0.1631], ["N", 0.6667, 0.3333, 0.1631], ["N", 0.8333, 0.6667, 0.1631], ["N", 0.8333, 0.1667, 0.1631], ["Ga", 0.0, 0.5, 0.2009], ["Ga", 0.1667, 0.8333, 0.2009], ["Ga", 0.0, 0.0, 0.2009], ["Ga", 0.1667, 0.3333, 0.2009], ["Ga", 0.3333, 0.6667, 0.2009], ["Ga", 0.3333, 0.1667, 0.2009], ["Ga", 0.5, 0.5, 0.2009], ["Ga", 0.6667, 0.8333, 0.2009], ["Ga", 0.5, 0.0, 0.2009], ["Ga", 0.6667, 0.3333, 0.2009], ["Ga", 0.8333, 0.6667, 0.2009], ["Ga", 0.8333, 0.1667, 0.2009], ["N", 0.1667, 0.6667, 0.2133], ["N", 0.3333, 1.0, 0.2133], ["N", 0.1667, 0.1667, 0.2133], ["N", 0.3333, 0.5, 0.2133], ["N", 0.5, 0.8333, 0.2133], ["N", 0.5, 0.3333, 0.2133], ["N", 0.6667, 0.6667, 0.2133], ["N", 0.8333, 1.0, 0.2133], ["N", 0.6667, 0.1667, 0.2133], ["N", 0.8333, 0.5, 0.2133], ["N", 0.0, 0.8333, 0.2133], ["N", 1.0, 0.3333, 0.2133], ["H", 0.3333, 1.0, 0.233], ["H", 0.1667, 0.1667, 0.233], ["H", 0.3333, 0.5, 0.233], ["H", 0.5, 0.8333, 0.233], ["H", 0.6667, 0.6667, 0.233], ["H", 0.6667, 0.1667, 0.233], ["H", 0.8333, 0.5, 0.233], ["H", 0.0, 0.8333, 0.233], ["H", 1.0, 0.3333, 0.233], ["B", 0.4194, 0.3298, 0.9005], ["B", 0.9857, 0.7835, 0.7608], ["O", 0.5437, 0.4155, 0.8894], ["O", 0.7613, 0.0894, 0.7741], ["O", 0.6878, 0.881, 0.5767], ["Sr", 0.3477, 0.7909, 0.9223], ["B", 0.0597, 0.899, 0.8221], ["B", 0.8813, 0.8402, 0.9553], ["O", 0.2617, 0.7374, 0.6984], ["B", 0.8014, 0.2322, 0.9062], ["B", 0.2541, 0.1811, 0.7623], ["O", 0.1901, 0.1337, 0.7404], ["B", 0.8432, 0.8998, 0.6867], ["B", 0.723, 0.4758, 0.5884], ["O", 0.7019, 0.3604, 0.5752], ["O", 0.1045, 0.9031, 0.6665], ["O", 0.4503, 0.4582, 0.965], ["O", 0.4672, 0.4987, 0.5779], ["O", 0.3024, 0.0524, 0.6385], ["Sr", 0.1107, 0.404, 0.8917], ["O", 0.1651, 0.4359, 0.7344], ["O", 0.2905, 0.484, 0.6069], ["B", 0.3727, 0.0928, 0.8915], ["B", 0.8183, 0.9974, 0.578], ["B", 0.6494, 0.0842, 0.789], ["O", 0.8868, 0.809, 0.7612], ["O", 0.004, 0.4524, 0.6822], ["O", 0.4914, 0.0244, 0.5786], ["B", 0.3294, 0.9944, 0.964], ["O", 0.3832, 0.1713, 0.5789], ["B", 0.6809, 0.9689, 0.9013], ["B", 0.1559, 0.5607, 0.9536], ["O", 0.5367, 0.9677, 0.7749], ["Sr", 0.6657, 0.1282, 0.8546], ["Sr", 0.2926, 0.8242, 0.7892], ["O", 0.155, 0.2214, 0.8312], ["O", 0.3037, 0.6407, 0.8762], ["O", 0.1515, 0.8964, 0.5771], ["O", 0.1503, 0.7037, 0.5958], ["B", 0.4839, 0.4567, 0.9404], ["O", 0.8623, 0.2843, 0.8836], ["B", 0.3375, 0.1923, 0.6439], ["O", 0.3322, 0.1219, 0.9657], ["O", 0.1584, 0.9357, 0.8062], ["O", 0.2353, 0.2182, 0.6492], ["O", 0.3895, 0.5492, 0.7316], ["B", 0.7614, 0.9393, 0.6431], ["B", 0.9072, 0.4653, 0.6716], ["O", 0.5509, 0.1948, 0.6107], ["O", 0.705, 0.0938, 0.9121], ["Sr", 0.5204, 0.8534, 0.6135], ["O", 0.0005, 0.2223, 0.9257], ["B", 0.681, 0.8419, 0.9401], ["O", 0.9164, 0.9796, 0.7075], ["Sr", 0.1502, 0.113, 0.6921], ["O", 0.9736, 0.9674, 0.9655], ["B", 0.1692, 0.3591, 0.5996], ["O", 0.8624, 0.9745, 0.6632], ["O", 0.7748, 0.6051, 0.8953], ["Sr", 0.8364, 0.2666, 0.6128], ["O", 0.7103, 0.9508, 0.8774], ["O", 0.3763, 0.3732, 0.9225], ["O", 0.1706, 0.3035, 0.5759], ["O", 0.6906, 0.8058, 0.6341], ["O", 0.8146, 0.3239, 0.9266], ["B", 0.1724, 0.2068, 0.8083], ["O", 0.328, 0.7584, 0.8332], ["O", 0.7656, 0.7585, 0.6877], ["O", 0.9588, 0.8597, 0.8374], ["O", 0.0299, 0.5173, 0.9665], ["B", 0.3164, 0.7006, 0.8546], ["O", 0.2774, 0.6379, 0.7634], ["O", 0.4733, 0.3034, 0.6404], ["O", 0.6648, 0.884, 0.7461], ["B", 0.0593, 0.5606, 0.6016], ["O", 0.4509, 0.9881, 0.9647], ["Sr", 0.8542, 0.8347, 0.8788], ["O", 0.0073, 0.4741, 0.5798], ["Sr", 0.9251, 0.5923, 0.9291], ["O", 0.8139, 0.507, 0.7359], ["B", 0.1696, 0.933, 0.6444], ["O", 0.8073, 0.4781, 0.6637], ["B", 0.2841, 0.5536, 0.7469], ["B", 0.5152, 0.2985, 0.7584], ["B", 0.3865, 0.5496, 0.5864], ["B", 0.1345, 0.8168, 0.5982], ["O", 0.0573, 0.9314, 0.905], ["B", 0.3087, 0.7394, 0.6762], ["B", 0.6485, 0.9656, 0.7619], ["O", 0.149, 0.5454, 0.9277], ["Sr", 0.933, 0.0485, 0.7504], ["Sr", 0.8235, 0.6966, 0.6459], ["O", 0.8321, 0.1287, 0.576], ["O", 0.2866, 0.6352, 0.9648], ["O", 0.6685, 0.448, 0.614], ["O", 0.7394, 0.0406, 0.6329], ["O", 0.3299, 0.1969, 0.893], ["O", 0.2953, 0.9844, 0.9093], ["O", 0.6169, 0.5272, 0.9305], ["B", 0.649, 0.5211, 0.9043], ["O", 0.2014, 0.871, 0.9649], ["O", 0.6312, 0.2811, 0.7571], ["B", 0.4735, 0.1301, 0.5885], ["O", 0.6094, 0.8546, 0.919], ["Sr", 0.1389, 0.0997, 0.6034], ["O", 0.9362, 0.9831, 0.5766], ["O", 0.8029, 0.8421, 0.9341], ["O", 0.2586, 0.3776, 0.6958], ["O", 0.072, 0.2822, 0.617], ["B", 0.2716, 0.4423, 0.7175], ["B", 0.147, 0.8826, 0.9051], ["O", 0.35, 0.7268, 0.6541], ["O", 0.3892, 0.2172, 0.7692], ["Sr", 0.0571, 0.5837, 0.7253], ["Sr", 0.1654, 0.1268, 0.9342], ["O", 0.7147, 0.3282, 0.9658], ["O", 0.1198, 0.7511, 0.9041], ["O", 0.6447, 0.1416, 0.8103], ["O", 0.085, 0.7586, 0.7592], ["O", 0.8604, 0.2187, 0.9632], ["O", 0.1732, 0.1953, 0.7832], ["O", 0.7956, 0.6102, 0.5798], ["O", 0.0982, 0.8543, 0.6217], ["O", 0.3876, 0.6662, 0.5768], ["Sr", 0.1923, 0.4429, 0.653], ["B", 0.9933, 0.2417, 0.9507], ["Sr", 0.6642, 0.6795, 0.729], ["B", 0.7901, 0.2872, 0.9523], ["O", 0.0252, 0.5099, 0.6253], ["B", 0.5633, 0.3157, 0.6214], ["O", 0.8599, 0.7146, 0.9645], ["O", 0.5676, 0.4296, 0.7466], ["B", 0.6937, 0.4162, 0.745], ["O", 0.4716, 0.0993, 0.8772], ["O", 0.1026, 0.2739, 0.9669], ["O", 0.6324, 0.8294, 0.9643]]}, "definitions": "The barrier for holes is the channel's valence edge less the insulator's, and that for electrons is the insulator's conduction edge less the channel's. By our own rule, the glass's valence edge passes over one filled level for every 20 anions, which in oxides usually puts it 0.2 to 0.7 eV under the highest, and with nitrogen can put it further. Its conduction edge passes over up to as many empty levels that are spread over fewer than ten atoms.", "run_times": ["r²SCAN and HSE06 on the channel's crystal (4 atoms): 11 s on 16 vCPUs (Intel Xeon).", "melt, quench and vibrations of the glass with PET-MAD, 6 runs (122 atoms): 3,415 to 3,608 s each on 4 vCPUs (AMD EPYC).", "r²SCAN relaxation of the glass in the DFT code, 6 runs (122 atoms): 306 to 1,105 s each on 16 vCPUs (AMD EPYC, Intel Xeon).", "levels of the glass in the DFT code, once with HSE06 and twice with dielectric-dependent PBE0, 6 runs (122 atoms): 267 to 363 s each on 16 vCPUs (AMD EPYC).", "melt and quench of the insulator on the channel with PET-MAD, 10 runs (304 atoms): 1,252 to 2,907 s each on 16 vCPUs (AMD EPYC).", "r²SCAN relaxation of the stack in the DFT code, 10 runs (394 atoms): 636 to 1,874 s each on 16 vCPUs (Intel Xeon)."]}